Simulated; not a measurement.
{"formula": "Nb2C", "space_group": "Pnma", "property": "lattice thermal conductivity", "of": {"temperature_K": 600}, "method": {"name": "the phonons' Boltzmann equation with three-phonon, four-phonon and isotope scattering but none by electrons, and wave-like tunnelling between branches, on forces from r²SCAN", "program": "The DFT code, phono3py 4.13 and FourPhonon 1.3, with our own scripts for the force constants", "known_error": "In our test on six metals, against the lattice's part in published calculations that have the electrons' scattering, three came within 15% and three were about 2 to 4 times too high, and four carbides and nitrides that we checked for their high values were 4 to 9 times too high."}, "notes": ["The conductivity is a mean over directions, for the perfect lattice as it is at 0 K, whether or not that survives to this temperature.", "The force constants were fitted to the forces in 118 randomly displaced supercells, without the long-range forces of Born charges, which need a gap.", "In r²SCAN the crystal has no gap, or one of under 0.1 eV. Heat that electrons carry, which is most of a good metal's, is left out, and so is their scattering of phonons. In our test, InAs, InSb and black phosphorus, whose calculated gaps are under 0.1 eV, came within 13% of their measured conductivities. Cu, TiC and θ-TaN came within 15% of the lattice's part in published calculations that have that scattering, but W was 4 times as high. Al was about 2 to 3.5 times as high as published even without it. TiN, HfN, TaC and NbC, which were checked for their high values, were 4 to 9 times as high as published lattice parts.", "The strongest bonds set the cubic forces' share, which says little of a loosely held atom.", "The carriers' medians are weighted by the heat that each mode carries, and that of the free path needn't be the product of the other two. These medians follow whichever modes still carry the heat, so more scattering can raise them.", "The carriers' speed along a direction is only its part that way, and the figures that name no direction are of the mean.", "Branches are counted from the lowest at each wavevector.", "The phonons' mesh has 675 wavevectors, and a listed mode's share of the heat is that of all its equivalent wavevectors together. The modes nearest Γ also stand for the longer waves that the mesh misses, so their shares, and those of the lowest frequencies, depend on the mesh. The four-phonon rates are sampled at random, so the lifetime and share of a mode that is scattered mostly that way can be far off.", "The grains' walls are taken to scatter every phonon.", "The heat capacity and the diffusivity too are the vibrations' alone.", "The supercells' electrons are smeared by 0.2 eV, which weakens any anomaly that comes from the Fermi surface.", "Wavevectors q are in the reciprocal axes of the conventional cell."], "caution": "Some of these results are doubtful; see the notes after them.", "structure": {"cell": {"a": 10.973, "b": 3.093, "c": 4.976}, "sites": [["Nb", "4c", 0.0461, 0.25, 0.246], ["Nb", "4c", 0.2033, 0.25, 0.7348], ["C", "4c", 0.3756, 0.25, 0.4902]], "relaxed_in": "r²SCAN", "starting_structure": "a calculated one from the Materials Project"}, "values": {"conductivity_W_per_m_K": 41, "conductivity_by_axis_W_per_m_K": {"a": 25, "b": 75, "c": 24}, "isotopically_pure_conductivity_W_per_m_K": 41, "conductivity_in_100_nm_grains_W_per_m_K": 24, "lattice_thermal_diffusivity_mm2_per_s": 15, "isochoric_heat_capacity_MJ_per_m3_K": 2.75, "heat_carriers": {"median_free_path_nm": 67, "median_speed_km_per_s": 2.6, "median_lifetime_ps": 25, "percent_of_heat_capacity_that_carries_half_the_heat": 6.3}, "heat_carriers_along_the_best_direction": {"median_speed_km_per_s": 1.9, "median_lifetime_ps": 25, "percent_of_heat_capacity_that_carries_half_the_heat": 5.6}, "heat_carriers_along_the_worst_direction": {"median_speed_km_per_s": 2.1, "median_lifetime_ps": 25, "percent_of_heat_capacity_that_carries_half_the_heat": 1.6}, "frequency_below_which_heat_is_carried_cm-1": {"50%": 147, "90%": 213}, "percent_of_heat_by_frequency_cm-1": {"0 to 75": 13, "75 to 100": 6, "100 to 125": 14, "125 to 150": 19, "150 to 175": 20, "175 to 200": 13, "200 to 225": 10, "225 to 250": 4, "over 250": 2}, "percent_of_heat_by_branch": {"1": 11, "2": 13, "3": 15, "4": 8, "5": 10, "6": 7, "7 to 36": 35}, "modes_that_carry_the_most_heat": [{"branch": 3, "at": "q = (0, 0, 1/9)", "equivalent_wavevectors": 2, "frequency_cm-1": 54, "speed_km_per_s": 7.2, "lifetime_ps": 56, "percent_of_heat": 1.3}, {"branch": 3, "at": "q = (1/5, 1/15, 1/9)", "equivalent_wavevectors": 8, "frequency_cm-1": 81, "speed_km_per_s": 6.2, "lifetime_ps": 20, "percent_of_heat": 1.0}, {"branch": 3, "at": "q = (0, 1/15, 1/9)", "equivalent_wavevectors": 4, "frequency_cm-1": 69, "speed_km_per_s": 6.4, "lifetime_ps": 28, "percent_of_heat": 0.8}, {"branch": 3, "at": "q = (0, 1/15, 0)", "equivalent_wavevectors": 2, "frequency_cm-1": 53, "speed_km_per_s": 7.2, "lifetime_ps": 38, "percent_of_heat": 0.8}, {"branch": 5, "at": "q = (2/5, 2/15, 1/9)", "equivalent_wavevectors": 8, "frequency_cm-1": 133, "speed_km_per_s": 5.3, "lifetime_ps": 28, "percent_of_heat": 0.8}, {"branch": 3, "at": "q = (1/5, 1/15, 0)", "equivalent_wavevectors": 4, "frequency_cm-1": 67, "speed_km_per_s": 6.9, "lifetime_ps": 24, "percent_of_heat": 0.8}, {"branch": 3, "at": "q = (1/5, 0, 1/9)", "equivalent_wavevectors": 4, "frequency_cm-1": 69, "speed_km_per_s": 6.8, "lifetime_ps": 22, "percent_of_heat": 0.7}, {"branch": 5, "at": "q = (2/5, 1/15, 1/9)", "equivalent_wavevectors": 8, "frequency_cm-1": 109, "speed_km_per_s": 6.0, "lifetime_ps": 18, "percent_of_heat": 0.7}], "heat_capacity_weighted_anharmonic_linewidth_percent_of_frequency": 0.28, "cubic_forces_at_classical_thermal_displacements_percent_of_harmonic": 16, "four_phonon_percent_of_heat_carrying_phonons_scattering": 17, "tunnelling_percent_of_conductivity": 0}, "ground_state": {"method": "r²SCAN", "program": "dft", "energy_above_hull_meV_per_atom": 0, "magnetic_order": "none"}, "notes_on_the_results": {"notes": ["Its phonons live so long that scattering by electrons, which is left out, may well dominate. So the conductivity may be several times too high, and fall too fast with temperature.", "The conductivity would be 56% higher without four-phonon scattering, and 20% lower in the relaxation-time approximation. The rise without four-phonon scattering is more than those collisions' share suggests, partly since it rests on modes with little other scattering, which are sampled coarsely.", "Our own correction for the longest sound waves, which phono3py's mesh samples poorly, gives 4% of the conductivity.", "A separate calculation of its harmonic spectrum, by frozen waves, found no imaginary mode at its own wavevectors."]}, "run_times": {"this_property": ["Drawing of randomly displaced supercells: 1 s on 4 vCPUs (AMD EPYC).", "r²SCAN single point, 122 runs: from 14 s (36 atoms, 45 k-points) to 88 s (60 atoms, 60 k-points) on 16 vCPUs, summing to 80 min.", "phono3py and FourPhonon, phonon Boltzmann transport with three-phonon scattering and randomly sampled four-phonon processes, after a fit of force constants to given forces (12 atoms, 675 three-phonon q-points): 2.8 min on 16 vCPUs (AMD EPYC).", "Together these used 22 vCPU-hours."]}}